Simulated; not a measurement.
{"formula": "SrGa2B2O7", "space_group": "Cmcm", "property": "refractive index and optical absorption", "method": {"name": "r²SCAN by independent particles, moved to HSE06's gap, without excitons, local fields, phonons or spin–orbit coupling", "program": "dft", "known_error": "In our tests on 54 crystals with direct gaps over 1.2 eV, it missed the refractive index measured below the gap by 3% on average, while Abbe numbers were about a quarter too high, and absorption near the edge was often only half the measured."}, "notes": ["The onsets share the error of HSE06's gap. In our tests on 19 crystals other than halides to which it gave over 6 eV, HSE06 missed the measured gap, mostly an edge of absorption, by 0.65 eV on average, and was usually too narrow.", "The remaining notes are on the crystal's structure and ground state.", "The gap in r²SCAN is typically 20 to 30% too narrow, by our tests."], "structure": {"cell": {"a": 11.714, "b": 8.369, "c": 5.702}, "sites": [["Sr", "4c", 0, 0.1835, 0.25], ["Ga", "8g", 0.2092, 0.9158, 0.25], ["B", "8g", 0.1093, 0.5962, 0.25], ["O", "4c", 0, 0.6624, 0.25], ["O", "8e", 0.1298, 0, 0], ["O", "8g", 0.1303, 0.4352, 0.25], ["O", "8g", 0.1995, 0.6965, 0.25]], "relaxed_in": "r²SCAN", "starting_structure": "a measured one from the Crystallography Open Database"}, "values": {"refractive_index_at_long_wavelengths": 1.7, "electronic_permittivity": 2.88, "refractive_index_at_589_nm": 1.71, "refractive_index_at_589_nm_by_polarisation": {"along a": 1.73, "along b": 1.73, "along c": 1.67}, "birefringence_at_long_wavelengths": 0.064, "birefringence_at_589_nm": 0.066, "abbe_number": 62, "onset_of_direct_absorption_at_1_per_μm_eV": 6.16, "onset_above_band_gap_eV": 0.14, "onset_of_direct_absorption_at_10_per_μm_eV": 6.95, "direct_absorption_at_589_nm_per_μm": 0, "efficiency_of_an_ideal_solar_cell_0.5_μm_thick_by_direct_absorption_percent": 0.0}, "ground_state": {"method": "r²SCAN", "program": "dft", "energy_above_hull_meV_per_atom": 5, "magnetic_order": "none"}, "notes_on_the_results": {"notes": ["Every transition is moved up by 1.16 eV, which makes the least direct gap 6.11 eV, as in HSE06. The band gap in HSE06 is 6.02 eV, and without phonons nothing is absorbed between the two.", "The transition across r²SCAN's least direct gap, at Γ, is allowed: its Kane energy 2|p|²/m is 1.2 eV, as a mean over polarisations (0.00 along a, 0.00 along b and 3.5 along c). Another strong transition lies only 0.04 eV higher, and isn't counted.", "Some polarisation reaches 1 per μm at 6.13 eV, and at 6.30 eV all of them do, a spread of 0.17 eV. By axis, it is first reached at 6.30 eV along a, 6.15 eV along b and 6.13 eV along c.", "Up to 13 eV, the mean ε₂, smoothed, has a peak of 3.4 at 10.8 eV."]}, "run_times": {"this_property": ["HSE06 single point (24 atoms, 36 k-points): 50 s on 16 vCPUs (AMD EPYC).", "r²SCAN single point with independent-particle optics, 2 runs (24 atoms, 75 k-points): 27 s (1 k-point for the optics, 52 empty bands) and 7.2 min (75 empty bands) on 4 vCPUs (Intel Xeon).", "Together these used 44 vCPU-minutes."]}}